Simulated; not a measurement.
{"title": "Co-reactant's ligand exchange, on α-cristobalite SiO₂(101) with 4.9 single silanols per nm²: first WCl₅ binds at O–H and loses Cl as HCl; and in this step H₂O replaces the grafted group's Cl with OH, releasing HCl, helped by one H₂O from the gas, which passes the proton on", "sort": "co-reactant's ligand exchange", "process": "Steps of this sort occur in a co-reactant's half-cycle of atomic layer deposition. These molecules and this surface are one of many combinations that were calculated for comparison, and need not be a working process.", "equation": "O–WCl₄* + H₂O + H₂O → O–WCl₃(OH)* + HCl + H₂O", "notation": "A star marks what is bound to the surface. The atoms before a grafted atom count the surface's hydrogens that its ligands have taken, and it may be bonded to more. Energies from the gas include the helping molecule's own adsorption.", "surface": "α-cristobalite SiO₂(101) with 4.9 single silanols per nm², carrying the product of O–H* + WCl₅ → O–WCl₄* + HCl. Its W atom is bonded to one O and one OH of the face's own", "molecules": ["WCl₅, tungsten pentachloride", "H₂O, water", "HCl, hydrogen chloride"], "series": [{"series": "on α-cristobalite SiO₂(101) with 4.9 single silanols per nm²: first MCl₅ binds at O–H and loses Cl as HCl; and in this step H₂O replaces the grafted group's Cl with OH, releasing HCl, helped by one H₂O from the gas, which passes the proton on", "what_changes": "the central atom M", "here": "W"}, {"series": "on α-cristobalite SiO₂(101) with 4.9 single silanols per nm²: first a precursor of W binds at O–H and loses Cl as HCl; and in this step H₂O replaces the grafted group's Cl with OH, releasing HCl, helped by one H₂O from the gas, which passes the proton on", "what_changes": "the rest of the precursor", "here": "WCl₅"}, {"series": "on α-cristobalite SiO₂(101) with 4.9 single silanols per nm²: first WCl₅ binds at O–H and loses Cl as HCl; and in this step H₂O replaces the grafted group's Cl with OH, releasing HCl, with or without a helper, whose own adsorption counts in energies from the gas", "what_changes": "the helping molecule", "here": "one H₂O from the gas, which passes the proton on"}], "method": {"slab": "The slab was cut from the bulk crystal, with two sheets of tetrahedra. Its lowest layers are held at the bulk's places, and their cut bonds are capped with H. Its top was annealed with the learned potential PET-MAD-S 1.6, and r²SCAN+rVV10 then chose among several forms. The cell has r²SCAN+rVV10's own lattice constants. For this record DFT relaxed all but the 40 held atoms of the slab's 116 (WSi₃₂H₁₅O₆₄Cl₄), in a periodic cell of 12.86 by 12.86 Å at 99° (1.63 nm²) that is 27.5 Å high.", "dft": "Plane-wave PAW DFT in our DFT code, with a cutoff of 540 eV (around which the plane waves fade out), the Γ point alone, Gaussian smearing of 0.01 eV and a dipole correction. Each gas is one molecule in a box, at the same cutoff. Structures were converged on r²SCAN+rVV10's own forces, to 0.03 eV/Å unless a doubt says otherwise, by our optimiser, in which a learned potential only chooses the next point. Each energy is then a single point with a search for lower electronic states, magnetic ones included. The values in HSE06-D3(BJ), rev-vdW-DF2, RPBE and ωB97M-V are such single points on r²SCAN+rVV10's structures, and not those methods' own minima or saddles. RPBE has no dispersion term, so can put a state that dispersion binds, as it does a large adsorbed molecule, far too high.", "search": "Paths were searched with the potential PET-MAD (PET-MAD-S 1.6, learned from r²SCAN without spin), with D3(BJ) added. From 4 choices of reacting atoms it relaxed 224 poses with the bonds half made, tried to climb from 35 of them to saddles, and drove the bonds from 20 other starts, and found 28 paths, repeats included. A second learned potential made 182 further searches for saddles and relaxed 200 poses of the adsorbed gas. 6 of the lowest paths were then tried in DFT. The record gives one that runs downhill from the gas if there is one, and otherwise the lowest, preferring those without side reactions. Each saddle has a negative curvature in DFT, and was followed down on both sides. A lower path, or another reaction altogether, may exist. Any barrier between the gas and the path's start wasn't searched for in DFT.", "clusters": "A value “on a cluster” is the slab's in HSE06-D3(BJ), plus the named method's less HSE06-D3(BJ)'s on H9Cl4O4SiW, which is cut from each structure around the reacting atoms, with H on its 4 cut bonds. A gas is its own cluster. Those runs are our DFT code's, all-electron and scalar-relativistic, with the functionals in x2c-TZVPPall with added diffuse functions, and with no counterpoise correction. Whatever the cluster leaves out, such as most of a molecule's binding by dispersion, stays the hybrid's. As a test of the cut, the change from r²SCAN+rVV10 to HSE06-D3(BJ) in the barrier differs by 0.03 eV between cluster and slab, or 2% of that value.", "zero_point_terms": "They are harmonic, from the vibrations of 14 atoms at and around the reacting bonds, with all the others held. Each is for r²SCAN+rVV10's own states, and needn't suit a method whose value is between others.", "warnings": "The optimiser's points go through the program's interface for dynamics, which can warn of a trajectory's energy whenever the search jumps to an unrelated structure. A real change of electronic state at a given structure shows against its single point, and is then listed as a doubt."}, "known_errors": ["This sort of step missed our check against measurements. Against 4 measured apparent activation energies, of silanes with silica's OH and of water with Al–CH₃, with zero-point terms added, r²SCAN+rVV10 was off by 0.27 eV on average (31% of their mean size), and too low in 2. On the same structures the error was 0.26 eV (30%) in HSE06-D3(BJ), 0.28 eV (33%) in rev-vdW-DF2, 0.48 eV (56%) in RPBE. Of 5 differences over 0.3 eV between those cases, r²SCAN+rVV10 had the right sign in 3, and was off by 0.45 eV (55%) on average. One reference was measured in supercritical CO₂, and one is our slope through two measured rates. No barrier of a metal precursor, or on a nitride, was checked. As a rough test of energies, one molecule's ligand exchanges in r²SCAN+rVV10 released this share of a whole cycle's measured heat, which includes the film's condensation: 72% for Al₂O₃.", "In 97 random steps of this kind, searched with one potential, a second search with twice the tries found a path more than 0.1 eV lower, or one with no barrier, in 16, where barriers averaged 0.9 eV. Three slower ones hadn't ended, and neither search can find a mechanism that wasn't among its routes.", "On our structures, mostly of non-metals, VASP's single points repeated 133 of r²SCAN+rVV10's barriers to 0.008 eV on average (1% of their mean size), and 159 reaction energies to 0.012 eV (1%). A finer k-mesh moved such values by under 0.01 eV on average (under 1%), and by 0.17 eV at most.", "Energies are electronic ones, extrapolated to no smearing, with no zero-point, thermal or entropy terms and no spin–orbit coupling. They hold for this slab and coverage, and the slab's size wasn't varied for this case."], "doubts": ["Some of these results are doubtful; see the notes after them."], "reacting_bonds": {"site_and_mechanism": "at the grafted W, with H₂O passing the proton on", "bonds_to_form": ["H118–O120", "H121–Cl114", "W112–O117"], "bonds_to_break": ["O120–H121", "O117–H118"], "bonds_free_to_break_or_stay": ["W112–Cl114"]}, "outcome": "Two saddles were found on the path. The path's largest rise is from the adsorbed complex to the products apart.", "values": [{"quantity": "barrier", "definition": "The energy of saddle 2 less that of the adsorbed complex. It's the path's largest rise from a minimum to a later saddle. The path itself starts 0.57 eV above the latter, and no barrier between those two was calculated.", "eV": {"r²SCAN+rVV10": 1.36, "HSE06-D3(BJ)": 1.41, "rev-vdW-DF2": 1.33, "RPBE": 1.29, "ωB97M-V on a cluster": 1.35}, "agreement": "The slab's 3 methods with dispersion span 0.08 eV, or 6% of r²SCAN+rVV10's value.", "zero_point_term_to_add_eV": {"r²SCAN+rVV10": -0.17}}, {"quantity": "saddle's energy from the gas", "definition": "The energy of saddle 2 less that of the reactants apart. It's negative where the saddle lies below the gas's level.", "eV": {"r²SCAN+rVV10": -0.77, "HSE06-D3(BJ)": -0.7, "rev-vdW-DF2": -0.63, "RPBE": -0.14, "ωB97M-V on a cluster": -0.72}, "agreement": "The slab's 3 methods with dispersion agree on the sign, and span 0.14 eV, or 18% of r²SCAN+rVV10's value. RPBE, without dispersion, has the same sign as r²SCAN+rVV10.", "zero_point_term_to_add_eV": {"r²SCAN+rVV10": 0.03}}, {"quantity": "reverse barrier", "definition": "The energy of saddle 1 less that of intermediate 2. It's the largest such rise on the way back from the path's end.", "eV": {"r²SCAN+rVV10": 0.93, "HSE06-D3(BJ)": 0.99, "rev-vdW-DF2": 0.92, "RPBE": 0.83, "ωB97M-V on a cluster": 0.99}, "agreement": "The slab's 3 methods with dispersion span 0.07 eV, or 8% of r²SCAN+rVV10's value.", "zero_point_term_to_add_eV": {"r²SCAN+rVV10": -0.07}}, {"quantity": "largest rise", "definition": "Each method's own largest rise from one state to a later one, between the reactants and the products, among the states that it calculated. In r²SCAN+rVV10 it's from the adsorbed complex to the products apart.", "eV": {"r²SCAN+rVV10": 2.27, "HSE06-D3(BJ)": 2.17, "rev-vdW-DF2": 2.08, "RPBE": 1.31, "ωB97M-V on a cluster": 2.15}, "agreement": "The slab's 3 methods with dispersion span 0.19 eV, or 8% of r²SCAN+rVV10's value.", "zero_point_term_to_add_eV": {"r²SCAN+rVV10": -0.29}}, {"quantity": "adsorption energy", "definition": "The energy of the adsorbed complex less that of the reactants apart. It's negative where the gas binds. The value includes a change of the surface's own, in which O104–W112 parted. Only places near the reacting sites were searched.", "eV": {"r²SCAN+rVV10": -2.13, "HSE06-D3(BJ)": -2.1, "rev-vdW-DF2": -1.96, "RPBE": -1.43, "ωB97M-V on a cluster": -2.07}, "agreement": "The slab's 3 methods with dispersion agree on the sign, and span 0.17 eV, or 8% of r²SCAN+rVV10's value. RPBE, without dispersion, has the same sign as r²SCAN+rVV10.", "zero_point_term_to_add_eV": {"r²SCAN+rVV10": 0.2}}, {"quantity": "reaction energy", "definition": "The energy of the products apart less that of the reactants apart. It's negative where the step releases energy. The surface after was relaxed from this path's end, and may not be in its lowest form.", "eV": {"r²SCAN+rVV10": 0.14, "HSE06-D3(BJ)": 0.07, "rev-vdW-DF2": 0.12, "RPBE": -0.34, "ωB97M-V on a cluster": 0.07}, "agreement": "The slab's 3 methods with dispersion agree on the sign, and span 0.07 eV, or 50% of r²SCAN+rVV10's value. RPBE, without dispersion, has the opposite sign to r²SCAN+rVV10.", "zero_point_term_to_add_eV": {"r²SCAN+rVV10": -0.08}}, {"quantity": "reaction energy to the lowest product found", "definition": "The same equation's energy, to the lowest product of a separate search over sites and conformers, which a learned potential proposed and DFT relaxed. No path to that product was calculated. This case's series take this value. Its route or site, before it relaxed: at the grafted W, with H₂O passing the proton on. In it W112 is bonded to O117, O98, Cl113, O104, Cl115 and Cl116; O117 is bonded to H119 and W112. It's the lower of the two in r²SCAN+rVV10, but in RPBE the product of the plain reaction energy lies lower.", "eV": {"r²SCAN+rVV10": -0.11, "HSE06-D3(BJ)": -0.07, "rev-vdW-DF2": -0.09, "RPBE": -0.14}, "agreement": "The slab's 3 methods with dispersion agree on the sign, and span 0.04 eV, or 36% of r²SCAN+rVV10's value. RPBE, without dispersion, has the same sign as r²SCAN+rVV10."}, {"quantity": "reaction energy before anything leaves", "definition": "The energy of the path's end less that of the reactants apart.", "eV": {"r²SCAN+rVV10": -0.82, "HSE06-D3(BJ)": -0.74, "rev-vdW-DF2": -0.7, "RPBE": -0.12, "ωB97M-V on a cluster": -0.76}, "agreement": "The slab's 3 methods with dispersion agree on the sign, and span 0.12 eV, or 15% of r²SCAN+rVV10's value. RPBE, without dispersion, has the same sign as r²SCAN+rVV10.", "zero_point_term_to_add_eV": {"r²SCAN+rVV10": 0.04}}, {"quantity": "desorption energy of what leaves", "definition": "The energy of the products apart less that of the path's end. It includes the surface's relaxation afterwards, and no barrier to it was searched for.", "eV": {"r²SCAN+rVV10": 0.96, "HSE06-D3(BJ)": 0.81, "rev-vdW-DF2": 0.81, "RPBE": -0.21, "ωB97M-V on a cluster": 0.83}, "agreement": "The slab's 3 methods with dispersion agree on the sign, and span 0.15 eV, or 16% of r²SCAN+rVV10's value. RPBE, without dispersion, has the opposite sign to r²SCAN+rVV10.", "zero_point_term_to_add_eV": {"r²SCAN+rVV10": -0.13}}], "rate_constants": {"about": "log₁₀ of rates in s⁻¹ over one saddle at one site, by harmonic transition-state theory. Each takes its method's energies, and r²SCAN+rVV10's quantum vibrations of the atoms that the zero-point terms cover, with those under 50 cm⁻¹ raised to that. The spread is that of the methods with dispersion. It isn't the whole error, since tunnelling, other paths, anharmonic motion and the other atoms' entropy are left out. None is given where a barrier is too low for the theory, or from a molecule that the method binds by under 3kT. They haven't been checked against measurements, and aren't rates of growth or etching.", "tables": [{"of": "From the adsorbed complex over saddle 2. The molecule can desorb instead, so this doesn't rank gases by how readily they react. The products lie above this saddle, so the whole step can be far slower.", "rates": [{"celsius": 100, "log10_per_second": {"r²SCAN+rVV10": -2.0, "HSE06-D3(BJ)": -2.6, "rev-vdW-DF2": -1.5, "RPBE": -1.0, "ωB97M-V on a cluster": -1.9}, "spread_in_decades": 1.1}, {"celsius": 200, "log10_per_second": {"r²SCAN+rVV10": 1.7, "HSE06-D3(BJ)": 1.2, "rev-vdW-DF2": 2.0, "RPBE": 2.4, "ωB97M-V on a cluster": 1.8}, "spread_in_decades": 0.8}, {"celsius": 300, "log10_per_second": {"r²SCAN+rVV10": 4.0, "HSE06-D3(BJ)": 3.7, "rev-vdW-DF2": 4.3, "RPBE": 4.7, "ωB97M-V on a cluster": 4.1}, "spread_in_decades": 0.6}, {"celsius": 400, "log10_per_second": {"r²SCAN+rVV10": 5.7, "HSE06-D3(BJ)": 5.4, "rev-vdW-DF2": 6.0, "RPBE": 6.3, "ωB97M-V on a cluster": 5.8}, "spread_in_decades": 0.6}]}, {"of": "Backwards from intermediate 2 over saddle 1. The molecule can desorb instead, so this doesn't rank gases by how readily they react.", "rates": [{"celsius": 100, "log10_per_second": {"r²SCAN+rVV10": 1.7, "HSE06-D3(BJ)": 0.8, "rev-vdW-DF2": 1.8, "RPBE": 3.0, "ωB97M-V on a cluster": 0.9}, "spread_in_decades": 1.0}, {"celsius": 200, "log10_per_second": {"r²SCAN+rVV10": 4.2, "HSE06-D3(BJ)": 3.5, "rev-vdW-DF2": 4.3, "RPBE": 5.2, "ωB97M-V on a cluster": 3.6}, "spread_in_decades": 0.8}, {"celsius": 300, "log10_per_second": {"r²SCAN+rVV10": 5.9, "HSE06-D3(BJ)": 5.3, "rev-vdW-DF2": 6.0, "RPBE": 6.7, "ωB97M-V on a cluster": 5.4}, "spread_in_decades": 0.7}, {"celsius": 400, "log10_per_second": {"r²SCAN+rVV10": 7.1, "HSE06-D3(BJ)": 6.6, "rev-vdW-DF2": 7.2, "RPBE": 7.8, "ωB97M-V on a cluster": 6.6}, "spread_in_decades": 0.6}]}]}, "notes": ["Where two minima follow each other on the path, the saddle between them wasn't located. They can differ in conformation or in bonding."], "states": {"about": "All of these are r²SCAN+rVV10's, unless a key names another method. An atom's number is its place in the cell, and a bonded neighbour is any atom within about 1.3 times the sum of the covalent radii, which at a saddle can be a mere contact. Energies count from the surface before the step, with any arriving gas far away. An imaginary wavenumber is from DFT's curvature along a direction that the optimiser's model gave, so its size is a lower limit. Stiff vibrations are the harmonic ones above 1300 cm⁻¹, of the atoms around the reacting bonds alone. Atoms' moments are Hirshfeld's. A slab's gap and edges are those of the whole thin slab at its k-points, surface states and underside included, so they aren't the material's own. Where a molecule has no bound empty level, its LUMO is a state of its box. The dipole is the whole cell's, and is positive where its positive end is on top.", "in_order": [{"state": "the surface before the step", "is": "a minimum", "lengths_Å": {"W112–Cl114": 2.33}, "stiff_vibrations_per_cm": [3472], "bonded_neighbours_Å": {"W112": "O98 1.86, O104 2.32, Cl113 2.25, Cl116 2.28, Cl114 2.33, Cl115 2.36", "Cl114": "W112 2.33"}, "bader_charges_e": {"W112": 2.48, "Cl114": -0.52}, "moments_muB": {"cell": 1.0, "W112": 0.74}, "gap_eV": {"r²SCAN+rVV10": 0.96, "HSE06-D3(BJ)": 2.03}, "band_edges_from_the_vacuum_eV": {"r²SCAN+rVV10": {"highest_filled": -5.93, "lowest_empty": -4.97}, "HSE06-D3(BJ)": {"highest_filled": -6.7, "lowest_empty": -4.67}}, "dipole_e_Å": -0.51}, {"state": "the first arriving gas", "is": "a molecule of H₂O", "lengths_Å": {"O117–H118": 0.96}, "stiff_vibrations_per_cm": [1642, 3811, 3913], "bonded_neighbours_Å": {"O117": "H118 0.96, H119 0.96", "H118": "O117 0.96"}, "bader_charges_e": {"O117": -1.13, "H118": 0.57}, "homo_lumo_gap_eV": {"r²SCAN+rVV10": 7.22, "HSE06-D3(BJ)": 7.97}}, {"state": "the second arriving gas", "is": "a molecule of H₂O", "lengths_Å": {"O120–H121": 0.96}, "stiff_vibrations_per_cm": [1642, 3811, 3913], "bonded_neighbours_Å": {"O120": "H121 0.96, H122 0.96", "H121": "O120 0.96"}, "bader_charges_e": {"O120": -1.13, "H121": 0.57}, "homo_lumo_gap_eV": {"r²SCAN+rVV10": 7.22, "HSE06-D3(BJ)": 7.97}}, {"state": "the adsorbed complex", "is": "a minimum off the path, the lowest that was found with the gas whole, which may lie at another site", "energy_eV": -2.13, "lengths_Å": {"H118–O120": 6.65, "O120–H121": 0.96, "O117–H118": 0.97, "O117–W112": 2.14, "H119–O105": 1.62}, "stiff_vibrations_per_cm": [1663, 1665, 3086, 3485, 3628, 3685, 3853], "bonded_neighbours_Å": {"O105": "H109 0.97, Si82 1.64", "W112": "O98 1.86, O117 2.14, Cl116 2.29, Cl115 2.29, Cl114 2.32, Cl113 2.41", "O117": "H118 0.97, H119 1.00, W112 2.14", "H118": "O117 0.97", "H119": "O117 1.00", "O120": "H121 0.96, H122 0.98", "H121": "O120 0.96"}, "bader_charges_e": {"O105": -1.45, "W112": 2.53, "O117": -1.24, "H118": 0.65, "H119": 0.67, "O120": -1.21, "H121": 0.6, "sum over the atoms from the gas": 0.1}, "moments_muB": {"cell": 1.0, "W112": 0.75}, "gap_eV": {"r²SCAN+rVV10": 1.06, "HSE06-D3(BJ)": 2.13}, "dipole_e_Å": -0.16, "other_bonds_since_the_reactants": "O104–W112 parted"}, {"state": "the path's start", "is": "a minimum", "energy_eV": -1.56, "lengths_Å": {"H118–O120": 1.54, "H121–Cl114": 3.68, "W112–O117": 2.16, "O120–H121": 0.96, "O117–H118": 1.02, "W112–Cl114": 2.37}, "other_bonds_since_the_reactants": "O104–W112 parted"}, {"state": "saddle 1", "is": "a saddle", "energy_eV": -0.98, "lengths_Å": {"H118–O120": 0.98, "H121–Cl114": 1.57, "W112–O117": 1.92, "O120–H121": 1.19, "O117–H118": 2.17, "W112–Cl114": 2.59}, "angles_deg": {"H121–O120–H118": 100, "O117–H118–O120": 131, "O120–H121–Cl114": 169, "W112–Cl114–H121": 92, "H118–O117–W112": 103, "Cl114–W112–O117": 80}, "imaginary_wavenumber_per_cm": 204, "stiff_vibrations_per_cm": [1504, 1629, 3558, 3756, 3786, 3801], "bonded_neighbours_Å": {"W112": "O98 1.84, O117 1.92, Cl115 2.30, Cl116 2.35, Cl113 2.35, Cl114 2.59", "Cl114": "H121 1.57, W112 2.59", "O117": "H119 0.96, W112 1.92", "H118": "O120 0.98", "O120": "H122 0.97, H118 0.98, H121 1.19", "H121": "O120 1.19, Cl114 1.57"}, "bader_charges_e": {"W112": 2.54, "Cl114": -0.55, "O117": -1.16, "H118": 0.65, "O120": -1.13, "H121": 0.56}, "moments_muB": {"cell": 1.0, "W112": 0.75}, "gap_eV": {"r²SCAN+rVV10": 1.3, "HSE06-D3(BJ)": 2.39}, "dipole_e_Å": 0.57, "other_bonds_since_the_reactants": "O104–W112 parted"}, {"state": "intermediate 1", "is": "a minimum", "energy_eV": -1.27, "lengths_Å": {"H118–O120": 1.03, "H121–Cl114": 1.83, "W112–O117": 1.86, "O120–H121": 1.05, "O117–H118": 3.65, "W112–Cl114": 2.53}, "other_bonds_since_the_reactants": "O104–W112 parted"}, {"state": "intermediate 2", "is": "a minimum", "energy_eV": -1.91, "lengths_Å": {"H118–O120": 0.99, "H121–Cl114": 1.85, "W112–O117": 1.85, "O120–H121": 1.03, "O117–H118": 3.76, "W112–Cl114": 2.49}, "stiff_vibrations_per_cm": [1613, 1687, 2429, 2669, 3366, 3679, 3851], "bonded_neighbours_Å": {"W112": "O117 1.85, O98 1.86, Cl115 2.31, Cl113 2.38, Cl116 2.41, Cl114 2.49", "Cl114": "W112 2.49", "O117": "H119 0.96, W112 1.85", "H118": "O120 0.99", "O120": "H118 0.99, H121 1.03, H122 1.04", "H121": "O120 1.03"}, "bader_charges_e": {"W112": 2.57, "Cl114": -0.61, "O117": -1.1, "H118": 0.64, "O120": -1.21, "H121": 0.63}, "moments_muB": {"cell": 1.0, "W112": 0.76}, "gap_eV": {"r²SCAN+rVV10": 1.69, "HSE06-D3(BJ)": 2.74}, "dipole_e_Å": 0.05, "other_bonds_since_the_reactants": "O104–W112 parted"}, {"state": "saddle 2", "is": "a saddle", "energy_eV": -0.77, "lengths_Å": {"H118–O120": 0.96, "H121–Cl114": 1.3, "W112–O117": 1.85, "O120–H121": 2.74, "O117–H118": 5.55, "W112–Cl114": 2.76}, "angles_deg": {"H121–O120–H118": 109, "O117–H118–O120": 83, "O120–H121–Cl114": 170, "W112–Cl114–H121": 100, "H118–O117–W112": 64, "Cl114–W112–O117": 80}, "imaginary_wavenumber_per_cm": 48, "stiff_vibrations_per_cm": [1643, 2733, 3712, 3756, 3835, 3848], "bonded_neighbours_Å": {"W112": "O98 1.85, O117 1.85, Cl115 2.27, Cl113 2.33, Cl116 2.38, Cl114 2.76", "Cl114": "H121 1.30, W112 2.76", "O117": "H119 0.96, W112 1.85", "H118": "O120 0.96", "O120": "H118 0.96, H122 0.96", "H121": "Cl114 1.30"}, "bader_charges_e": {"W112": 2.54, "Cl114": -0.31, "O117": -1.1, "H118": 0.58, "O120": -1.17, "H121": 0.39}, "moments_muB": {"cell": 1.0, "W112": 0.74}, "gap_eV": {"r²SCAN+rVV10": 1.47, "HSE06-D3(BJ)": 2.56}, "dipole_e_Å": -0.02, "other_bonds_since_the_reactants": "O104–W112 parted"}, {"state": "the path's end", "is": "a minimum", "energy_eV": -0.82, "lengths_Å": {"H118–O120": 0.96, "H121–Cl114": 1.32, "W112–O117": 1.85, "O120–H121": 3.53, "O117–H118": 5.75, "W112–Cl114": 2.75}, "stiff_vibrations_per_cm": [1648, 2423, 3679, 3727, 3836, 3862], "bonded_neighbours_Å": {"W112": "O117 1.85, O98 1.85, Cl115 2.28, Cl113 2.33, Cl116 2.38, Cl114 2.75", "Cl114": "H121 1.32, W112 2.75", "O117": "H119 0.96, W112 1.85", "H118": "O120 0.96", "O120": "H118 0.96, H122 0.97", "H121": "Cl114 1.32"}, "bader_charges_e": {"W112": 2.54, "Cl114": -0.35, "O117": -1.1, "H118": 0.57, "O120": -1.17, "H121": 0.41}, "moments_muB": {"cell": 1.0, "W112": 0.74}, "gap_eV": {"r²SCAN+rVV10": 1.47, "HSE06-D3(BJ)": 2.56}, "dipole_e_Å": -0.1, "other_bonds_since_the_reactants": "O104–W112 parted"}, {"state": "the surface after the step", "is": "a minimum", "lengths_Å": {"W112–O117": 1.87}, "stiff_vibrations_per_cm": [3727, 3741], "bonded_neighbours_Å": {"W112": "O98 1.81, O117 1.87, Cl115 2.27, Cl113 2.32, Cl116 2.35", "O117": "H119 0.97, W112 1.87"}, "bader_charges_e": {"W112": 2.53, "O117": -1.08}, "moments_muB": {"cell": 1.0, "W112": 0.75}, "gap_eV": {"r²SCAN+rVV10": 1.07, "HSE06-D3(BJ)": 2.17}, "band_edges_from_the_vacuum_eV": {"r²SCAN+rVV10": {"highest_filled": -5.89, "lowest_empty": -4.82}, "HSE06-D3(BJ)": {"highest_filled": -6.67, "lowest_empty": -4.49}}, "dipole_e_Å": -0.13, "other_bonds_since_the_reactants": "O104–W112 parted"}, {"state": "the first leaving gas", "is": "a molecule of HCl", "lengths_Å": {"H121–Cl114": 1.28}, "stiff_vibrations_per_cm": [2972], "bonded_neighbours_Å": {"Cl114": "H121 1.28", "H121": "Cl114 1.28"}, "bader_charges_e": {"Cl114": -0.29, "H121": 0.29}, "homo_lumo_gap_eV": {"r²SCAN+rVV10": 7.78, "HSE06-D3(BJ)": 8.29}}, {"state": "the second leaving gas", "is": "a molecule of H₂O", "lengths_Å": {"H118–O120": 0.96}, "stiff_vibrations_per_cm": [1642, 3813, 3914], "bonded_neighbours_Å": {"H118": "O120 0.96", "O120": "H122 0.96, H118 0.96"}, "bader_charges_e": {"H118": 0.57, "O120": -1.14}, "homo_lumo_gap_eV": {"r²SCAN+rVV10": 7.22, "HSE06-D3(BJ)": 7.97}}]}, "structures": {"about": "Positions in Å of the reacting groups and the atoms that hold them, with the vacuum along +z. The slab is periodic in its plane, so two bonded atoms may be printed a cell apart. The minima and saddles are r²SCAN+rVV10's.", "the path's start": "O98 1.22 11.15 13.80; W112 1.00 10.92 15.58; Cl113 -0.92 12.18 15.93; Cl114 -0.33 9.00 15.18; Cl115 2.28 12.73 16.29; Cl116 2.86 9.56 15.92; O117 0.65 10.41 17.65; H118 -0.31 10.13 17.85; H119 1.24 9.71 17.96; O120 -1.77 9.62 17.92; H121 -2.38 10.36 17.92; H122 -1.83 9.25 17.03", "saddle 1": "O98 1.22 11.12 13.85; W112 1.02 10.99 15.68; Cl113 -0.90 12.32 15.82; Cl114 -0.44 8.96 14.98; Cl115 2.35 12.77 16.27; Cl116 2.86 9.54 15.84; O117 0.51 10.35 17.41; H118 -1.66 10.36 17.33; H119 0.98 9.58 17.75; O120 -2.28 9.76 16.87; H121 -1.58 9.36 15.98; H122 -2.48 9.02 17.46", "saddle 2": "O98 1.11 11.15 13.86; W112 1.09 11.10 15.71; Cl113 -0.76 12.49 15.95; Cl114 -0.78 9.14 15.19; Cl115 2.57 12.77 16.13; Cl116 2.81 9.48 15.55; O117 0.84 10.44 17.43; H118 -3.67 12.48 14.93; H119 1.14 9.60 17.79; O120 -3.98 11.57 15.00; H121 -1.83 9.88 14.98; H122 -4.94 11.63 14.88", "the path's end": "O98 1.11 11.15 13.83; W112 1.00 11.03 15.68; Cl113 -0.92 12.33 15.84; Cl114 -0.69 8.96 15.02; Cl115 2.40 12.74 16.23; Cl116 2.83 9.52 15.54; O117 0.70 10.29 17.35; H118 -4.25 12.08 15.03; H119 0.99 9.44 17.70; O120 -4.65 11.22 14.91; H121 -1.62 9.50 14.26; H122 -5.59 11.39 14.83"}, "notes_on_the_results": {"doubts": ["The path's start lies 0.57 eV above the adsorbed complex. No path up to it was converged, so a higher saddle may lie there. Or a much easier way may start from that complex.", "Another proposed path, which might be lower, came to nothing in DFT. It reacted in another way first.", "At saddle 2 none of the step's own bonds is clearly forming or breaking: each is either well beyond a bond's length or little changed by the unstable mode, in which H121 moves most. So it's either a very loose saddle or that of another motion on the way, such as a group's turning. Values that rest on it are this path's, and a better path may lie lower."]}, "run_times": ["search for the lowest product with the learned potential PET-MAD and D3(BJ), 2 runs (118 to 122 atoms): 366 to 399 s each on 16 vCPUs (AMD EPYC).", "first guesses at the step's saddles with the learned potential PET-MAD and D3(BJ), 2 runs (118 to 122 atoms): 503 to 541 s each on 16 vCPUs (AMD EPYC).", "relaxations with a learned potential, and not DFT, 3 runs (116 to 122 atoms): 10 to 71 s each on one shared H100.", "checks of the proposed structures with the learned potential PET-MAD and D3(BJ), 3 runs (118 to 122 atoms): 37 to 531 s each on 8 vCPUs (Intel Xeon).", "r²SCAN+rVV10 relaxation in our DFT code, with the learned potential PET-MAD choosing the steps, 13 runs (112 to 122 atoms): 32 to 700 s each on 16 vCPUs (AMD EPYC, Intel Xeon).", "r²SCAN+rVV10 single point in our DFT code, with a search for lower electronic states, 19 runs (112 to 122 atoms): 43 to 347 s each on 16 vCPUs (AMD EPYC, AMD EPYC 9755, Intel Xeon, Intel Xeon 6975P-C, Intel Xeon Platinum 8259CL).", "r²SCAN+rVV10 relaxation of a molecule in our DFT code, with the learned potential PET-MAD choosing the steps, 4 runs (2 to 6 atoms): 12 to 123 s each on 8 vCPUs (AMD EPYC).", "r²SCAN+rVV10 single point of a molecule in our DFT code, with a search for lower electronic states, 4 runs (2 to 6 atoms): 15 to 49 s each on 8 vCPUs (AMD EPYC, AMD EPYC 9755).", "search for the step's paths with the learned potential PET-MAD and D3(BJ) (122 atoms): 7,234 s on 16 vCPUs (AMD EPYC).", "searches for saddles and their ends with a learned potential, and not DFT, 3 runs (122 atoms): 33 to 692 s each on one shared H100.", "turning groups about their bonds, with no energies: 3 s on 4 vCPUs (Intel Xeon).", "r²SCAN+rVV10 search for saddles and their ends in our DFT code, with the learned potential PET-MAD choosing the steps (122 atoms): 27,488 s on 16 vCPUs (Intel Xeon).", "rev-vdW-DF2 single point in our DFT code, with a search for lower electronic states, 3 runs (116 to 122 atoms): 58 to 102 s each on 16 vCPUs (AMD EPYC, AMD EPYC 9755).", "RPBE single point in our DFT code, with a search for lower electronic states, 3 runs (116 to 122 atoms): 72 to 155 s each on 16 vCPUs (AMD EPYC, AMD EPYC 9755, Intel Xeon).", "HSE06-D3(BJ) single point in our DFT code, with a search for lower electronic states, 3 runs (116 to 122 atoms): 13 to 30 s each on one H100.", "rev-vdW-DF2 single point of a molecule in our DFT code, with a search for lower electronic states, 3 runs (2 to 3 atoms): 11 to 14 s each on 8 vCPUs (AMD EPYC, AMD EPYC 9755).", "RPBE single point of a molecule in our DFT code, with a search for lower electronic states, 3 runs (2 to 3 atoms): 6 to 7 s each on 8 vCPUs (AMD EPYC, AMD EPYC 9755).", "HSE06-D3(BJ) single point of a molecule in our DFT code, with a search for lower electronic states, 3 runs (2 to 3 atoms): 10 to 13 s each on 8 vCPUs (AMD EPYC, AMD EPYC 9755).", "rev-vdW-DF2 single points on 5 structures in our DFT code, with a search for lower electronic states (122 atoms): 365 s on 16 vCPUs (AMD EPYC).", "RPBE single points on 5 structures in our DFT code, with a search for lower electronic states (122 atoms): 656 s on 16 vCPUs (Intel Xeon).", "HSE06-D3(BJ) single points on 5 structures in our DFT code, with a search for lower electronic states (122 atoms): 74 s on one H100.", "r²SCAN+rVV10 force constants by finite differences in our DFT code, 7 runs (116 to 122 atoms): 1,314 to 3,009 s each on 16 vCPUs (AMD EPYC, AMD EPYC 9755, Intel Xeon).", "r²SCAN+rVV10 force constants by finite differences in our DFT code, 3 runs (2 to 3 atoms): 35 to 47 s each on 8 vCPUs (AMD EPYC, AMD EPYC 9755).", "ωB97M-V single point in our DFT code, with a search for lower electronic states (122 atoms): 56 s on one H100.", "single points of a molecule or a capped cluster in HSE06-D3(BJ), ωB97M-V, r²SCAN+rVV10, in a triple-zeta basis, in our DFT code, 10 runs (2 to 19 atoms): 4 to 159 s each on 8 vCPUs (AMD EPYC, Intel Xeon)."]}